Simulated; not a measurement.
{"material": "amorphous Zr₄₅Hf₃₄Y₂₁ oxynitride with 8% N", "nominal_atomic_percent": {"Hf": 12.05, "N": 5.17, "O": 59.4, "Y": 7.44, "Zr": 15.95}, "how_its_cells_were_made": "The learned potential PET-MAD-S 1.6 cooled 6 melts of about 100 atoms (starting temperature 4400 to 4500 K) at 96 to 290 K/ps, with its pressure corrected to DFT's, to 45% of their starting temperature, and then to 300 K in a few ps. VASP, in r²SCAN+rVV10 without spin, then relaxed each glass's atoms and volume at 0 K. Springs kept the hot anions from pairing. So fast a quench leaves more disorder than a real glass has, and the composition may really crystallise or unmix.", "cell": "Number 5 of 6. One cell's values scatter about the glass's.", "atoms_in_the_cell": {"Hf": 12, "N": 5, "O": 59, "Y": 7, "Zr": 16}, "structure": {"method": "A learned potential's quench, last relaxed in r²SCAN+rVV10 by our DFT code.", "cubic_cell_side_angstrom": 10.861, "positions_angstrom": {"Hf": [[2.66, 10.54, 7.3], [5.15, 1.8, 7.85], [6.06, 10.77, 1.69], [1.1, 5.61, 3.35], [7.92, 3.42, 6.72], [5.07, 8.9, 4.14], [8.21, 9.18, 4.31], [8.21, 7.87, 9.12], [8.02, 1.8, 9.7], [5.05, 1.35, 4.65], [8.87, 1.62, 3.52], [4.2, 6.15, 2.13]], "N": [[8.22, 3.55, 2.74], [4.46, 4.48, 0.79], [4.72, 5.9, 8.71], [10.19, 1.79, 1.79], [6.6, 8.88, 2.75]], "O": [[1.21, 3.99, 4.93], [7.85, 7.22, 4.94], [1.02, 10.3, 3.24], [6.73, 1.26, 3.31], [10.06, 8.7, 5.04], [3.13, 8.6, 8.03], [9.76, 4.41, 6.98], [8.91, 1.73, 7.63], [2.66, 8.09, 10.53], [1.93, 5.15, 9.62], [4.58, 10.65, 3.43], [6.53, 1.8, 6.19], [1.26, 10.3, 8.87], [2.23, 0.26, 1.26], [3.71, 0.66, 8.79], [10.01, 5.47, 4.14], [9.72, 3.19, 9.82], [7.0, 4.85, 5.66], [7.52, 0.58, 0.53], [8.39, 6.58, 7.65], [2.94, 1.86, 4.16], [2.27, 6.04, 1.53], [4.91, 1.61, 1.26], [8.99, 0.1, 5.33], [1.99, 9.38, 5.77], [4.59, 7.66, 5.69], [7.36, 3.33, 0.17], [1.16, 3.39, 7.82], [4.41, 3.12, 9.29], [4.77, 10.07, 0.29], [9.02, 2.85, 5.15], [6.2, 5.76, 2.67], [0.44, 7.4, 2.49], [8.88, 10.44, 2.89], [1.52, 3.62, 2.32], [0.07, 1.52, 4.33], [1.02, 0.91, 6.71], [4.0, 3.02, 6.69], [3.75, 8.02, 2.94], [5.08, 7.25, 0.58], [3.23, 5.42, 3.76], [6.66, 9.7, 5.52], [4.33, 0.39, 6.35], [6.27, 8.25, 8.58], [3.07, 5.37, 6.45], [8.63, 6.53, 2.17], [7.3, 6.2, 10.34], [6.81, 3.36, 8.46], [0.9, 7.09, 7.6], [6.66, 0.64, 8.65], [0.28, 8.94, 0.36], [10.21, 7.14, 9.67], [10.64, 5.14, 0.67], [1.26, 6.8, 4.95], [9.61, 0.58, 9.85], [5.07, 3.28, 4.08], [2.0, 2.35, 10.56], [8.78, 9.39, 7.92], [8.43, 8.49, 0.33]], "Y": [[10.67, 5.02, 8.94], [2.06, 8.91, 1.79], [9.62, 10.51, 0.87], [10.06, 6.74, 5.99], [6.37, 6.76, 6.69], [6.06, 3.29, 2.1], [0.47, 1.56, 9.05]], "Zr": [[0.3, 10.38, 5.06], [3.6, 0.9, 10.83], [8.03, 5.31, 3.84], [10.14, 7.12, 0.93], [7.82, 10.85, 7.01], [5.87, 4.67, 9.98], [4.51, 7.81, 9.53], [3.17, 4.38, 8.17], [2.39, 4.23, 0.53], [2.58, 7.35, 6.28], [1.37, 1.54, 2.69], [0.09, 2.86, 6.03], [9.41, 3.54, 1.06], [1.15, 8.37, 9.31], [3.28, 3.81, 4.93], [6.98, 7.34, 1.33]]}}, "density": {"method": "The volume that VASP's r²SCAN+rVV10 gave after the learned potential's quench.", "known_error": "It was 4% from the measured density (root mean square) in 45 oxide glasses and dense films.", "g_per_cm3": 6.79}, "thermal_conductivity": {"method": "Calculated by the harmonic theory of Allen and Feldman, in r²SCAN+rVV10 without spin, by our plane-wave PAW DFT code. That relaxed the cell's atoms again at its volume, to 0.003 eV/Å, and found its force constants by perturbation theory, at 500 eV and Γ. They were interpolated to 4×4×4 wavevectors, with the long-ranged forces of the Born charges. A mode's diffusivity sums its couplings to the others by the heat flux, and we gave that sum's delta function a Gaussian's standard deviation of 1.1 meV, which is four spacings of the lower half of the modes. The modes have Bose–Einstein statistics, and the structure is frozen at every temperature. Anharmonicity, the long free paths of sound waves, any electrons' heat and a film's interfaces are left out.", "known_error": "It usually reads low, and it failed its check on films. For about 55 bulk oxide glasses at room temperature, it gave a median 0.8 of the measured value, and 0.65 to 1.1 for eight in ten. About a quarter of those were measured as diffusivities, which we multiplied by our own heat capacities. For 19 oxide and nitride films the median was 0.8 too, but that range was 0.5 to 1.6, and it predicted the changes between one laboratory's films no better than assuming none. In–Zn and In–Ga–Zn oxides read 0.45 to 0.75, and no oxide of Hf or Zr could be checked. Other temperatures are nearly unchecked, and the cold values can be much lower still, as Si₃N₄'s was at 100 K.", "at_300_k_w_per_m_k": 0.892, "along_x_y_and_z_at_300_k_w_per_m_k": [0.869, 0.842, 0.965], "by_temperature_w_per_m_k": {"100 K": 0.445, "150 K": 0.619, "200 K": 0.743, "250 K": 0.831, "300 K": 0.892, "400 K": 0.967, "500 K": 1.01, "600 K": 1.03}}, "dielectric_response": {"method": "Perturbation theory in r²SCAN+rVV10 by our DFT code, on a shifted 2×2×2 mesh, with the ions' part from the harmonic modes at Γ. One soft mode can dominate that part in a cell.", "known_error": "These weren't themselves checked against measurements. In 356 oxide cells both constants were a median 2% above those of a method in VASP, whose static constant erred by about 25% against measured oxides. That one was 1.6 to 1.8 times too high for five of nine films with much La or Zr, and only 0.4 to 0.6 of the four highest measured constants, those of Nb₂O₅, SrTa₂O₆, LaLuO₃ and a bismuth borate.", "electronic_dielectric_constant": 4.62, "static_dielectric_constant": 20.9, "mean_born_charges_e": {"Hf": 4.94, "N": -3.12, "O": -2.57, "Y": 3.99, "Zr": 5.01}}, "notes_on_the_results": {"remarks": ["1 of the 6 melts showed Bragg peaks at first, and ended amorphous only when cooled again, faster."]}, "run_times": ["r²SCAN+rVV10 relaxation, perturbation theory with a field and Allen–Feldman sums in our DFT code (99 atoms): 702 s on 16 vCPUs (AMD EPYC)."]}